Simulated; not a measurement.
{"formula": "Mn3SiO4F2", "space_group": "Pnma", "property": "infrared spectrum", "method": {"name": "r²SCAN+U (U = 1.7 eV on Mn), from the harmonic vibrations at Γ and the Born charges, with those charges from Berry phases, and with the electronic permittivity in HSE06", "program": "dft", "known_error": "In our tests of r²SCAN on 200 measured infrared and Raman lines of 41 crystals, half of the frequencies were within 1.6% and nine in ten within 7%, soft ones worst, but no intensity was compared with a measurement; none of those tests was on a magnet."}, "notes": ["In our tests HSE06's electronic permittivity was 5% below the measured one in MnO, and 7 to 25% below PBEsol+U's in four oxides.", "By symmetry, the optical modes are 17Ag + 13B1g + 17B2g + 13B3g, seen in Raman spectra alone; 16B1u + 12B2u + 16B3u, seen in infrared spectra alone; and 13Au, seen in neither.", "Only a few kinds of bond are examined in naming a mode's motion, so it may also stretch others.", "The lines are at their harmonic, transverse frequencies. Stability away from Γ wasn't calculated. Intensities are areas, averaged over directions and for a mole of the formula as it's written. A relative one has the largest as 100, and is null where symmetry forbids the line. Brackets give the direction of the field that is absorbed. Only the main shares of the kinetic energy are given.", "The remaining notes are on the crystal's structure and ground state.", "In our tests on oxides of divalent Mn or Ni, the gap in r²SCAN with a U was mostly too narrow, by up to 1.8 eV.", "r²SCAN+U can choose the wrong magnetic order, or give one to a crystal that really has none."], "caution": "Some of these results are doubtful; see the notes after them.", "values": {"infrared_active_lines": 44, "strongest_line_cm-1": 946, "its_intensity_km_per_mol": 720, "total_intensity_km_per_mol": 4985, "highest_polar_longitudinal_frequency_cm-1": 1012, "lines": [{"frequency_cm-1": 65, "symmetry": "B3g", "relative_intensity": null, "raman_active": true, "kinetic_energy": "Mn 59%, O 24%"}, {"frequency_cm-1": 74, "symmetry": "Ag", "relative_intensity": null, "raman_active": true, "kinetic_energy": "Mn 59%, O 24%"}, {"frequency_cm-1": 88, "symmetry": "Au", "relative_intensity": null, "raman_active": false, "kinetic_energy": "Mn 74%, F 17%"}, {"frequency_cm-1": 101, "symmetry": "Au", "relative_intensity": null, "raman_active": false, "kinetic_energy": "Mn 63%, F 21%"}, {"frequency_cm-1": 102, "symmetry": "B3u (∥ a)", "relative_intensity": 0, "raman_active": false, "kinetic_energy": "Mn 71%, F 15%"}, {"frequency_cm-1": 105, "symmetry": "Ag", "relative_intensity": null, "raman_active": true, "kinetic_energy": "Mn 54%, O 28%, Si 16%"}, {"frequency_cm-1": 106, "symmetry": "B2g", "relative_intensity": null, "raman_active": true, "kinetic_energy": "Mn 57%, O 20%"}, {"frequency_cm-1": 111, "symmetry": "B1g", "relative_intensity": null, "raman_active": true, "kinetic_energy": "Mn 66%, F 33%"}, {"frequency_cm-1": 111, "symmetry": "B3g", "relative_intensity": null, "raman_active": true, "kinetic_energy": "Mn 83%"}, {"frequency_cm-1": 114, "symmetry": "B2u (∥ b)", "relative_intensity": 0, "raman_active": false, "kinetic_energy": "Mn 74%, F 19%"}, {"frequency_cm-1": 116, "symmetry": "B1u (∥ c)", "relative_intensity": 5, "raman_active": false, "kinetic_energy": "F 39%, Mn 32%, O 20%"}, {"frequency_cm-1": 123, "symmetry": "B2u (∥ b)", "relative_intensity": 5, "raman_active": false, "kinetic_energy": "F 65%, Mn 18%, O 15%"}, {"frequency_cm-1": 123, "symmetry": "Au", "relative_intensity": null, "raman_active": false, "kinetic_energy": "F 74%, Mn 23%"}, {"frequency_cm-1": 130, "symmetry": "B1g", "relative_intensity": null, "raman_active": true, "kinetic_energy": "Mn 71%, F 26%"}, {"frequency_cm-1": 131, "symmetry": "B3g", "relative_intensity": null, "raman_active": true, "kinetic_energy": "F 45%, Mn 31%, O 22%"}, {"frequency_cm-1": 133, "symmetry": "B2u (∥ b)", "relative_intensity": 5, "raman_active": false, "kinetic_energy": "Mn 62%, O 17%, F 16%"}, {"frequency_cm-1": 135, "symmetry": "B2g", "relative_intensity": null, "raman_active": true, "kinetic_energy": "Mn 81%"}, {"frequency_cm-1": 141, "symmetry": "B1u (∥ c)", "relative_intensity": 0, "raman_active": false, "kinetic_energy": "Mn 80%, F 17%"}, {"frequency_cm-1": 145, "symmetry": "Ag", "relative_intensity": null, "raman_active": true, "kinetic_energy": "Mn 80%"}, {"frequency_cm-1": 150, "symmetry": "B3g", "relative_intensity": null, "raman_active": true, "kinetic_energy": "Mn 61%, F 28%"}, {"frequency_cm-1": 155, "symmetry": "B3u (∥ a)", "relative_intensity": 3, "raman_active": false, "kinetic_energy": "F 77%, Mn 21%"}, {"frequency_cm-1": 158, "symmetry": "B1g", "relative_intensity": null, "raman_active": true, "kinetic_energy": "Mn 78%"}, {"frequency_cm-1": 163, "symmetry": "B2g", "relative_intensity": null, "raman_active": true, "kinetic_energy": "F 52%, Mn 34%"}, {"frequency_cm-1": 170, "symmetry": "B2g", "relative_intensity": null, "raman_active": true, "kinetic_energy": "Mn 90%"}, {"frequency_cm-1": 171, "symmetry": "B3u (∥ a)", "relative_intensity": 0, "raman_active": false, "kinetic_energy": "Mn 55%, O 25%"}, {"frequency_cm-1": 172, "symmetry": "Au", "relative_intensity": null, "raman_active": false, "kinetic_energy": "Mn 70%, O 18%"}, {"frequency_cm-1": 174, "symmetry": "B1g", "relative_intensity": null, "raman_active": true, "kinetic_energy": "Mn 50%, F 48%"}, {"frequency_cm-1": 176, "symmetry": "Ag", "relative_intensity": null, "raman_active": true, "kinetic_energy": "F 82%"}, {"frequency_cm-1": 184, "symmetry": "Ag", "relative_intensity": null, "raman_active": true, "kinetic_energy": "Mn 74%, F 15%"}, {"frequency_cm-1": 184, "symmetry": "B1u (∥ c)", "relative_intensity": 3, "raman_active": false, "kinetic_energy": "Mn 50%, F 41%"}, {"frequency_cm-1": 185, "symmetry": "Au", "relative_intensity": null, "raman_active": false, "kinetic_energy": "O 48%, Mn 42%"}, {"frequency_cm-1": 186, "symmetry": "B3u (∥ a)", "relative_intensity": 0, "raman_active": false, "kinetic_energy": "Mn 74%"}, {"frequency_cm-1": 189, "symmetry": "B1g", "relative_intensity": null, "raman_active": true, "kinetic_energy": "O 53%, Mn 34%"}, {"frequency_cm-1": 190, "symmetry": "B3g", "relative_intensity": null, "raman_active": true, "kinetic_energy": "O 70%, F 19%", "motion": "turns SiO₄ groups"}, {"frequency_cm-1": 191, "symmetry": "B1u (∥ c)", "relative_intensity": 1, "raman_active": false, "kinetic_energy": "Mn 64%, F 25%"}, {"frequency_cm-1": 196, "symmetry": "B2u (∥ b)", "relative_intensity": 1, "raman_active": false, "kinetic_energy": "Mn 92%"}, {"frequency_cm-1": 204, "symmetry": "Au", "relative_intensity": null, "raman_active": false, "kinetic_energy": "Mn 60%, O 34%"}, {"frequency_cm-1": 210, "symmetry": "B2g", "relative_intensity": null, "raman_active": true, "kinetic_energy": "F 36%, Mn 32%, O 23%"}, {"frequency_cm-1": 217, "symmetry": "B3u (∥ a)", "relative_intensity": 41, "raman_active": false, "kinetic_energy": "Mn 53%, O 30%"}, {"frequency_cm-1": 220, "symmetry": "B2u (∥ b)", "relative_intensity": 0, "raman_active": false, "kinetic_energy": "O 68%, F 17%", "motion": "turns SiO₄ groups"}, {"frequency_cm-1": 229, "symmetry": "B3g", "relative_intensity": null, "raman_active": true, "kinetic_energy": "Mn 59%, O 19%, F 17%"}, {"frequency_cm-1": 231, "symmetry": "Ag", "relative_intensity": null, "raman_active": true, "kinetic_energy": "Mn 52%, O 33%"}, {"frequency_cm-1": 232, "symmetry": "B1u (∥ c)", "relative_intensity": 0, "raman_active": false, "kinetic_energy": "Mn 91%"}, {"frequency_cm-1": 236, "symmetry": "B1g", "relative_intensity": null, "raman_active": true, "kinetic_energy": "O 75%, Mn 19%", "motion": "turns SiO₄ groups"}, {"frequency_cm-1": 245, "symmetry": "Ag", "relative_intensity": null, "raman_active": true, "kinetic_energy": "Mn 36%, O 34%, F 22%", "motion": "stretches Mn–O"}, {"frequency_cm-1": 251, "symmetry": "B2g", "relative_intensity": null, "raman_active": true, "kinetic_energy": "Mn 68%, O 20%"}, {"frequency_cm-1": 254, "symmetry": "B1u (∥ c)", "relative_intensity": 4, "raman_active": false, "kinetic_energy": "O 46%, Mn 39%", "motion": "stretches Mn–O"}, {"frequency_cm-1": 256, "symmetry": "B3u (∥ a)", "relative_intensity": 11, "raman_active": false, "kinetic_energy": "Mn 62%, O 20%"}, {"frequency_cm-1": 259, "symmetry": "B2g", "relative_intensity": null, "raman_active": true, "kinetic_energy": "F 65%, O 16%, Mn 15%", "motion": "stretches Mn–F"}, {"frequency_cm-1": 268, "symmetry": "B3g", "relative_intensity": null, "raman_active": true, "kinetic_energy": "F 73%", "motion": "stretches Mn–F"}, {"frequency_cm-1": 268, "symmetry": "B1g", "relative_intensity": null, "raman_active": true, "kinetic_energy": "F 75%", "motion": "stretches Mn–F"}, {"frequency_cm-1": 269, "symmetry": "Au", "relative_intensity": null, "raman_active": false, "kinetic_energy": "O 50%, Mn 25%, Si 17%", "motion": "stretches Mn–O"}, {"frequency_cm-1": 270, "symmetry": "B1u (∥ c)", "relative_intensity": 48, "raman_active": false, "kinetic_energy": "O 55%, Mn 28%, Si 17%", "motion": "stretches Mn–O"}, {"frequency_cm-1": 272, "symmetry": "B2u (∥ b)", "relative_intensity": 73, "raman_active": false, "kinetic_energy": "Mn 49%, O 30%, F 15%", "motion": "stretches Mn–O"}, {"frequency_cm-1": 273, "symmetry": "Ag", "relative_intensity": null, "raman_active": true, "kinetic_energy": "F 45%, Mn 28%, O 19%", "motion": "stretches Mn–F and Mn–O"}, {"frequency_cm-1": 281, "symmetry": "B3u (∥ a)", "relative_intensity": 13, "raman_active": false, "kinetic_energy": "O 47%, Mn 45%", "motion": "stretches Mn–O"}, {"frequency_cm-1": 282, "symmetry": "B2g", "relative_intensity": null, "raman_active": true, "kinetic_energy": "O 47%, Mn 34%", "motion": "stretches Mn–O"}, {"frequency_cm-1": 287, "symmetry": "Ag", "relative_intensity": null, "raman_active": true, "kinetic_energy": "Mn 67%, O 22%", "motion": "stretches Mn–O"}, {"frequency_cm-1": 292, "symmetry": "Au", "relative_intensity": null, "raman_active": false, "kinetic_energy": "O 45%, F 35%", "motion": "stretches Mn–F and Mn–O"}, {"frequency_cm-1": 293, "symmetry": "B2g", "relative_intensity": null, "raman_active": true, "kinetic_energy": "Mn 49%, O 28%, Si 17%"}, {"frequency_cm-1": 295, "symmetry": "B2u (∥ b)", "relative_intensity": 0, "raman_active": false, "kinetic_energy": "F 61%, O 18%", "motion": "stretches Mn–F"}, {"frequency_cm-1": 298, "symmetry": "B1g", "relative_intensity": null, "raman_active": true, "kinetic_energy": "Mn 42%, O 24%, Si 21%"}, {"frequency_cm-1": 303, "symmetry": "B3g", "relative_intensity": null, "raman_active": true, "kinetic_energy": "Mn 58%, O 34%", "motion": "stretches Mn–O"}, {"frequency_cm-1": 307, "symmetry": "B1g", "relative_intensity": null, "raman_active": true, "kinetic_energy": "O 77%", "motion": "turns SiO₄ groups"}, {"frequency_cm-1": 308, "symmetry": "B3u (∥ a)", "relative_intensity": 0, "raman_active": false, "kinetic_energy": "O 59%, Mn 19%", "motion": "stretches Mn–O"}, {"frequency_cm-1": 312, "symmetry": "B1u (∥ c)", "relative_intensity": 13, "raman_active": false, "kinetic_energy": "O 71%, Mn 16%", "motion": "stretches Mn–O"}, {"frequency_cm-1": 315, "symmetry": "Ag", "relative_intensity": null, "raman_active": true, "kinetic_energy": "O 56%, Mn 25%", "motion": "stretches Mn–O"}, {"frequency_cm-1": 316, "symmetry": "Au", "relative_intensity": null, "raman_active": false, "kinetic_energy": "F 57%, O 24%", "motion": "stretches Mn–F"}, {"frequency_cm-1": 321, "symmetry": "B3u (∥ a)", "relative_intensity": 37, "raman_active": false, "kinetic_energy": "F 68%, Mn 19%", "motion": "stretches Mn–F"}, {"frequency_cm-1": 323, "symmetry": "B2u (∥ b)", "relative_intensity": 3, "raman_active": false, "kinetic_energy": "F 61%, O 26%", "motion": "stretches Mn–F"}, {"frequency_cm-1": 326, "symmetry": "B2g", "relative_intensity": null, "raman_active": true, "kinetic_energy": "O 54%, Mn 19%, F 15%", "motion": "stretches Mn–O"}, {"frequency_cm-1": 333, "symmetry": "B2u (∥ b)", "relative_intensity": 8, "raman_active": false, "kinetic_energy": "O 69%, F 25%", "motion": "stretches Mn–O"}, {"frequency_cm-1": 335, "symmetry": "Au", "relative_intensity": null, "raman_active": false, "kinetic_energy": "F 56%, O 32%", "motion": "stretches Mn–F"}, {"frequency_cm-1": 336, "symmetry": "B3g", "relative_intensity": null, "raman_active": true, "kinetic_energy": "O 72%", "motion": "turns SiO₄ groups"}, {"frequency_cm-1": 342, "symmetry": "B1u (∥ c)", "relative_intensity": 19, "raman_active": false, "kinetic_energy": "F 78%", "motion": "stretches Mn–F"}, {"frequency_cm-1": 362, "symmetry": "B3u (∥ a)", "relative_intensity": 1, "raman_active": false, "kinetic_energy": "F 55%, O 33%", "motion": "stretches Mn–F"}, {"frequency_cm-1": 363, "symmetry": "B1u (∥ c)", "relative_intensity": 3, "raman_active": false, "kinetic_energy": "O 48%, F 38%", "motion": "stretches Mn–F and Mn–O"}, {"frequency_cm-1": 370, "symmetry": "B3g", "relative_intensity": null, "raman_active": true, "kinetic_energy": "F 76%, O 17%", "motion": "stretches Mn–F"}, {"frequency_cm-1": 375, "symmetry": "B1g", "relative_intensity": null, "raman_active": true, "kinetic_energy": "F 75%, O 17%", "motion": "stretches Mn–F"}, {"frequency_cm-1": 379, "symmetry": "Ag", "relative_intensity": null, "raman_active": true, "kinetic_energy": "F 49%, O 46%", "motion": "stretches Mn–F and Mn–O"}, {"frequency_cm-1": 381, "symmetry": "B2g", "relative_intensity": null, "raman_active": true, "kinetic_energy": "F 51%, O 41%", "motion": "stretches Mn–F"}, {"frequency_cm-1": 415, "symmetry": "B2g", "relative_intensity": null, "raman_active": true, "kinetic_energy": "O 59%, F 33%", "motion": "stretches Mn–O and Mn–F"}, {"frequency_cm-1": 416, "symmetry": "Au", "relative_intensity": null, "raman_active": false, "kinetic_energy": "O 91%", "motion": "bends SiO₄ groups"}, {"frequency_cm-1": 418, "symmetry": "B1g", "relative_intensity": null, "raman_active": true, "kinetic_energy": "O 83%", "motion": "bends SiO₄ groups"}, {"frequency_cm-1": 429, "symmetry": "Ag", "relative_intensity": null, "raman_active": true, "kinetic_energy": "O 62%, F 34%", "motion": "stretches Mn–O and Mn–F"}, {"frequency_cm-1": 430, "symmetry": "B3u (∥ a)", "relative_intensity": 8, "raman_active": false, "kinetic_energy": "O 76%, F 17%", "motion": "bends SiO₄ groups"}, {"frequency_cm-1": 435, "symmetry": "B2u (∥ b)", "relative_intensity": 18, "raman_active": false, "kinetic_energy": "O 94%", "motion": "bends SiO₄ groups"}, {"frequency_cm-1": 436, "symmetry": "B1u (∥ c)", "relative_intensity": 4, "raman_active": false, "kinetic_energy": "O 53%, F 31%, Mn 16%", "motion": "stretches Mn–O and Mn–F"}, {"frequency_cm-1": 442, "symmetry": "B3g", "relative_intensity": null, "raman_active": true, "kinetic_energy": "O 88%", "motion": "bends SiO₄ groups"}, {"frequency_cm-1": 507, "symmetry": "B2u (∥ b)", "relative_intensity": 12, "raman_active": false, "kinetic_energy": "O 71%, Si 25%", "motion": "bends SiO₄ groups"}, {"frequency_cm-1": 511, "symmetry": "Au", "relative_intensity": null, "raman_active": false, "kinetic_energy": "O 81%", "motion": "bends SiO₄ groups"}, {"frequency_cm-1": 513, "symmetry": "Ag", "relative_intensity": null, "raman_active": true, "kinetic_energy": "O 70%, Si 23%", "motion": "bends SiO₄ groups"}, {"frequency_cm-1": 513, "symmetry": "B3g", "relative_intensity": null, "raman_active": true, "kinetic_energy": "O 71%, Si 24%", "motion": "bends SiO₄ groups"}, {"frequency_cm-1": 517, "symmetry": "B1u (∥ c)", "relative_intensity": 1, "raman_active": false, "kinetic_energy": "O 75%, Si 17%", "motion": "bends SiO₄ groups"}, {"frequency_cm-1": 518, "symmetry": "B3u (∥ a)", "relative_intensity": 11, "raman_active": false, "kinetic_energy": "O 70%, Si 21%", "motion": "bends SiO₄ groups"}, {"frequency_cm-1": 519, "symmetry": "B1g", "relative_intensity": null, "raman_active": true, "kinetic_energy": "O 84%", "motion": "bends SiO₄ groups"}, {"frequency_cm-1": 523, "symmetry": "B2g", "relative_intensity": null, "raman_active": true, "kinetic_energy": "O 85%", "motion": "bends SiO₄ groups"}, {"frequency_cm-1": 555, "symmetry": "Ag", "relative_intensity": null, "raman_active": true, "kinetic_energy": "O 73%, Si 26%", "motion": "bends SiO₄ groups"}, {"frequency_cm-1": 561, "symmetry": "B1u (∥ c)", "relative_intensity": 38, "raman_active": false, "kinetic_energy": "O 73%, Si 25%", "motion": "bends SiO₄ groups"}, {"frequency_cm-1": 575, "symmetry": "B3u (∥ a)", "relative_intensity": 0, "raman_active": false, "kinetic_energy": "O 73%, Si 23%", "motion": "bends SiO₄ groups"}, {"frequency_cm-1": 580, "symmetry": "B2g", "relative_intensity": null, "raman_active": true, "kinetic_energy": "O 73%, Si 23%", "motion": "bends SiO₄ groups"}, {"frequency_cm-1": 830, "symmetry": "Ag", "relative_intensity": null, "raman_active": true, "kinetic_energy": "O 100%", "motion": "stretches Si–O symmetrically"}, {"frequency_cm-1": 831, "symmetry": "B1u (∥ c)", "relative_intensity": 3, "raman_active": false, "kinetic_energy": "O 99%", "motion": "stretches Si–O symmetrically"}, {"frequency_cm-1": 833, "symmetry": "B3u (∥ a)", "relative_intensity": 2, "raman_active": false, "kinetic_energy": "O 99%", "motion": "stretches Si–O symmetrically"}, {"frequency_cm-1": 836, "symmetry": "B2g", "relative_intensity": null, "raman_active": true, "kinetic_energy": "O 99%", "motion": "stretches Si–O symmetrically"}, {"frequency_cm-1": 853, "symmetry": "B2u (∥ b)", "relative_intensity": 98, "raman_active": false, "kinetic_energy": "O 59%, Si 40%", "motion": "stretches Si–O antisymmetrically"}, {"frequency_cm-1": 855, "symmetry": "B3g", "relative_intensity": null, "raman_active": true, "kinetic_energy": "O 60%, Si 40%", "motion": "stretches Si–O antisymmetrically"}, {"frequency_cm-1": 870, "symmetry": "Ag", "relative_intensity": null, "raman_active": true, "kinetic_energy": "O 59%, Si 41%", "motion": "stretches Si–O antisymmetrically"}, {"frequency_cm-1": 874, "symmetry": "B3u (∥ a)", "relative_intensity": 89, "raman_active": false, "kinetic_energy": "O 59%, Si 40%", "motion": "stretches Si–O antisymmetrically"}, {"frequency_cm-1": 892, "symmetry": "Au", "relative_intensity": null, "raman_active": false, "kinetic_energy": "O 57%, Si 42%", "motion": "stretches Si–O antisymmetrically"}, {"frequency_cm-1": 900, "symmetry": "B1u (∥ c)", "relative_intensity": 7, "raman_active": false, "kinetic_energy": "O 58%, Si 41%", "motion": "stretches Si–O antisymmetrically"}, {"frequency_cm-1": 907, "symmetry": "B1g", "relative_intensity": null, "raman_active": true, "kinetic_energy": "O 57%, Si 42%", "motion": "stretches Si–O antisymmetrically"}, {"frequency_cm-1": 918, "symmetry": "B2g", "relative_intensity": null, "raman_active": true, "kinetic_energy": "O 57%, Si 42%", "motion": "stretches Si–O antisymmetrically"}, {"frequency_cm-1": 943, "symmetry": "Ag", "relative_intensity": null, "raman_active": true, "kinetic_energy": "O 55%, Si 45%", "motion": "stretches Si–O antisymmetrically"}, {"frequency_cm-1": 946, "symmetry": "B1u (∥ c)", "relative_intensity": 100, "raman_active": false, "kinetic_energy": "O 55%, Si 44%", "motion": "stretches Si–O antisymmetrically"}, {"frequency_cm-1": 952, "symmetry": "B2g", "relative_intensity": null, "raman_active": true, "kinetic_energy": "O 55%, Si 44%", "motion": "stretches Si–O antisymmetrically"}, {"frequency_cm-1": 953, "symmetry": "B3u (∥ a)", "relative_intensity": 0, "raman_active": false, "kinetic_energy": "O 55%, Si 45%", "motion": "stretches Si–O antisymmetrically"}]}, "structure": {"cell": {"a": 10.789, "b": 9.195, "c": 4.87}, "sites": [["Mn", "4c", 0.088, 0.25, 0.0062], ["Mn", "8d", 0.1375, 0.5695, 0.486], ["Si", "4c", 0.2787, 0.25, 0.4218], ["O", "4c", 0.2767, 0.25, 0.754], ["O", "4c", 0.4178, 0.25, 0.2849], ["O", "8d", 0.2091, 0.1096, 0.2794], ["F", "8d", 0.0323, 0.0831, 0.7326]], "relaxed_in": "r²SCAN+U (U = 1.7 eV on Mn)", "starting_structure": "a calculated one from the Materials Project"}, "ground_state": {"method": "r²SCAN+U", "program": "dft", "energy_above_hull_meV_per_atom": 0, "magnetic_order": "antiferromagnetic"}, "notes_on_the_results": {"notes": ["The second strongest line, at 853 cm⁻¹, is 98% as strong as the strongest, so a small error could make them change places.", "The Born charges, as means over directions and each element's atoms, are 2.36 for Mn, 2.93 for Si, −1.86 for O and −1.28 for F. A line's dipole needn't follow from the mean Born charges, since their principal values run from −2.59 to −1.43 for O and from −1.63 to −0.78 for F."]}, "run_times": {"this_property": ["r²SCAN+U finite-difference Γ-point phonons with their ground state (40 atoms, 24 k-points, spin-polarised): 58 min on 16 vCPUs (AMD EPYC).", "r²SCAN+U single point with Berry-phase polarisation, 35 runs (40 atoms, 45 k-points, spin-polarised): 2.2 to 14 min each on 16 vCPUs (AMD EPYC), summing to 3.2 h.", "HSE06 single point (40 atoms, 6 k-points, spin-polarised): 48 s on 16 vCPUs (AMD EPYC).", "HSE06 DFPT permittivity and Born charges with their ground state (40 atoms, 6 k-points, spin-polarised): 16 min on 32 vCPUs (AMD EPYC).", "Together these used 76 vCPU-hours."]}}